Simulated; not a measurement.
{"molecule": "Ir(MeCp)(C2H4)", "what": "The cross section and rate for the ionisation of (ethylene)(methylcyclopentadienyl)iridium by electrons, with its polarisability, in the gas", "formula": "C8H11Ir", "ligands": {"MeCp": "methylcyclopentadienyl", "C2H4": "ethylene"}, "about": "Each species is calculated as one molecule in vacuum, in its lowest form found. Molecules are chosen to fill series, and some have never been made.", "series": ["The ions of Ir(C2H4)X, in the gas", "The ions of Ir(MeCp)L (L neutral), in the gas", "The ions of Ir(MeCp)(C2H4)ₙ, in the gas"], "method": {"structure": "The lowest form found of the neutral, a singlet, from starts that the learned potential OrbMol-v2 proposed. It was relaxed in ωB97X-D3(BJ), in PySCF.", "cross_section": "The binary-encounter-Bethe (BEB) model of Kim and Rudd (Phys. Rev. A 50, 3954), a formula with no fitted constant, on the binding and kinetic energies of Hartree–Fock orbitals from PySCF 2.15.1. Those are in def2-TZVP. The level with the largest share (84%) of the orbital that ωB97X-D3(BJ)'s ion lacks is moved to ωB97M-V's vertical ionisation energy, as is any that lies above that, and the others keep Hartree–Fock's energies, which are often too deep. The rates depend strongly on those levels, so they're rougher than the peak. It's the total over all the ions that a collision gives, but leaves out excitation followed by autoionisation. Orbitals of like energies are listed together. Atoms beyond Ne have that basis uncontracted, and SBKJC core potentials, after Huo and Kim (Chem. Phys. Lett. 319, 576). Ionisation from those cores is left out.", "on_G₀W₀'s_levels": "The same sum, on ωB97X-D3(BJ)'s orbitals in that basis, with their binding energies from PySCF's G₀W₀ (density-fitted, by analytic continuation), and with no level moved. Each estimates a band of the photoelectron spectrum, without spin–orbit coupling, though beyond about 20 eV a real band often breaks up into satellites. Levels that DFT puts deeper than 40 eV only keep DFT's energies, and are marked so. A level's make-up is Löwdin's, in the free atoms' orbitals.", "dipole_and_polarisability": "ωB97M-V without its VV10 term, in PySCF, with all electrons in x2c-TZVPPall and diffuse functions. The polarisability is the electronic part alone, from the dipole in small static fields."}, "checks_against_measurements": ["On 1 measured peak cross section of a transition metal's compound, BEB on Hartree–Fock's levels is off by 0.30 Å² (2.0%), but that is too few to judge. BEB on G₀W₀'s levels is off by 9.7%.", "The rates, and the cross sections away from the peak, aren't checked.", "On 23 measured first photoelectron bands of transition metals' compounds (mostly closed shells), G₀W₀ is off by a mean of 0.25 eV (2.6%) and at most 0.7 eV, which passes the limit of 5% that was set beforehand. Their deeper levels aren't checked.", "On 16 measured polarisabilities (of hydrides, halides, three metallocenes and OsO4), ωB97M-V is off by a mean of 0.31 Å³ (3.6%), which passes the limit of 6% that was set beforehand, as do its trends. It had no case like this one, so this counts as unchecked."], "vertical_ionisation_energy_eV": {"ωB97M-V": 7.02, "PBE0-D3(BJ)": 6.94, "r²SCAN-D4": 6.87, "B2GP-PLYP-D3(BJ)": 7.04}, "Hartree–Fock_orbitals_[binding_eV,kinetic_eV,electrons]": [[7.4, 36.3, 2, "moved to the ionisation energy"], [9.3, 51.4, 2], [9.7, 40.2, 2], [9.8, 53.8, 2], [10.4, 46.4, 2], [11.1, 39.0, 2], [11.4, 39.8, 2], [13.1, 28.5, 2], [13.9, 34.7, 2], [14.3, 28.9, 2], [14.5, 38.5, 2], [15.1, 34.2, 2], [15.6, 31.2, 2], [16.0, 31.2, 4], [16.3, 25.7, 4], [19.0, 31.8, 2], [20.5, 34.2, 4], [21.1, 33.5, 2], [24.8, 38.7, 2], [27.0, 39.7, 4], [28.0, 38.1, 2], [32.5, 38.1, 2], [65.7, 59.9, 6], [113.2, 45.6, 2], [305.8, 435.9, 16]], "BEB_cross_section_Å²": {"8 eV": 0.277, "10 eV": 0.969, "12 eV": 2.42, "15 eV": 5.01, "20 eV": 10.2, "30 eV": 17.7, "50 eV": 23.9, "70 eV": 25.1, "100 eV": 24.4, "200 eV": 19.4, "500 eV": 11.4, "1000 eV": 6.89}, "its_peak": {"eV": 73, "Å²": 25.1}, "BEB_rate_coefficient_for_Maxwellian_electrons_m³_per_s": {"kT = 2 eV": {"value": 1.4e-15, "with_the_methods'_highest_and_lowest_ionisation_energies": [1.4e-15, 1.5e-15]}, "kT = 3 eV": {"value": 8e-15, "with_the_methods'_highest_and_lowest_ionisation_energies": [7.9e-15, 8.3e-15]}, "kT = 5 eV": {"value": 4.1e-14, "with_the_methods'_highest_and_lowest_ionisation_energies": [4.1e-14, 4.2e-14]}, "kT = 10 eV": {"value": 1.9e-13, "with_the_methods'_highest_and_lowest_ionisation_energies": [1.9e-13, 1.9e-13]}}, "on_G₀W₀'s_levels": {"G₀W₀_levels_[binding_eV,kinetic_eV,electrons,make-up]": [[7.0, 40.9, 2, "62% C 2p, 32% Ir 5d"], [7.6, 52.9, 2, "80% Ir 5d"], [8.2, 50.1, 4, "72% Ir 5d, 20% C 2p"], [9.6, 35.9, 2, "78% C 2p"], [10.5, 40.1, 4, "62% C 2p, 30% Ir 5d"], [12.1, 29.0, 2, "51% C 2p, 43% H 1s"], [12.8, 35.6, 2, "69% C 2p, 26% H 1s"], [13.2, 30.9, 2, "77% C 2p"], [13.2, 38.5, 2, "85% C 2p"], [13.8, 34.4, 2, "72% C 2p, 23% H 1s"], [14.4, 32.8, 4, "63% C 2p, 24% H 1s"], [14.8, 29.9, 2, "62% C 2p, 31% H 1s"], [14.9, 25.9, 4, "69% C 2p, 20% H 1s"], [17.1, 33.2, 2, "57% C 2p, 21% H 1s"], [18.2, 34.5, 4, "50% C 2p, 22% H 1s"], [18.6, 34.5, 2, "37% C 2s, 34% H 1s"], [21.6, 39.7, 2, "45% C 2s, 29% C 2p"], [23.1, 40.5, 4, "58% C 2s"], [24.2, 38.9, 2, "57% C 2s, 23% C 2p"], [27.4, 38.6, 2, "62% C 2s, 25% C 2p"], [58.5, 60.6, 4, "99% Ir 5p", "DFT's"], [59.5, 60.0, 2, "97% Ir 5p", "DFT's"], [102.0, 46.7, 2, "96% Ir 5s", "DFT's"], [279.9, 435.5, 16, "99% C 1s", "DFT's"]], "BEB_cross_section_Å²": {"8 eV": 0.323, "10 eV": 1.84, "12 eV": 3.84, "15 eV": 7.31, "20 eV": 13.6, "30 eV": 22.3, "50 eV": 28.7, "70 eV": 29.7, "100 eV": 28.5, "200 eV": 22.3, "500 eV": 12.9, "1000 eV": 7.81}, "its_peak": {"eV": 68, "Å²": 29.7}, "BEB_rate_coefficient_for_Maxwellian_electrons_m³_per_s": {"kT = 2 eV": 2.2e-15, "kT = 3 eV": 1.2e-14, "kT = 5 eV": 5.7e-14, "kT = 10 eV": 2.4e-13}, "agreement": "Its first level, at 6.99 eV, is 1% below ωB97M-V's vertical ionisation energy without its spin–orbit shift. Its peak is 18% above that on Hartree–Fock's levels, and its rate at kT = 3 eV is 48% above theirs."}, "in_ωB97M-V": {"dipole_moment_D": 1.85, "mean_polarisability_Å³": 18.7}, "atoms_in_ωB97X-D3(BJ)_Å": "Ir 0.000 0.000 0.000; C -0.315 1.969 -0.930; C -1.474 1.425 -0.223; C -2.819 1.157 -0.829; C -1.168 1.432 1.205; C 0.186 1.796 1.333; C 0.709 2.133 0.021; H -0.254 2.163 -2.000; H -2.714 0.797 -1.862; H -3.424 2.079 -0.843; H -3.361 0.397 -0.249; H -1.852 1.156 2.007; H 0.757 1.824 2.260; H 1.731 2.451 -0.184; C -0.621 -1.969 0.037; C -0.062 -1.628 -1.269; H -0.008 -2.602 0.696; H -1.695 -2.154 0.161; H -0.703 -1.550 -2.155; H 0.936 -2.026 -1.507", "run_times": ["ωB97X-D3(BJ) relaxations of a neutral species, with its vibrations, and its single points in four functionals and with spin–orbit coupling, and its ions at that structure, its Hartree–Fock orbitals and its dipole in small fields, in PySCF (20 atoms): 1,080 s on 16 vCPUs (Intel Xeon).", "ωB97X-D3(BJ) single points of a neutral and its cation, with the neutral's Hartree–Fock orbitals and G0W0 levels, in PySCF (20 atoms): 136 s on 16 vCPUs (AMD EPYC)."]}